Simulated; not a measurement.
{"formula": "Li4Al3Ge3O12I", "space_group": "P-43n", "property": "piezoelectric response", "method": {"name": "r²SCAN, from the Berry phases and stresses of strained cells, the Born charges and the vibrations at Γ, at 0 K", "program": "dft", "known_error": "In our tests of r²SCAN on three crystals like wurtzite, d₃₃ was 2 to 20% from the measured one, and a soft crystal's coefficients, or those whose electrons' and atoms' parts largely cancel, can be much further off."}, "notes": ["The coefficients are the independent ones of one domain, in Voigt's notation, with x along a and y in the plane of a and b. e is for a held strain, and d for a free crystal. Both change sign in the inverted crystal.", "The values leave out spin–orbit coupling.", "The remaining notes are on the crystal's structure and ground state.", "The gap in r²SCAN is typically 20 to 30% too narrow, by our tests.", "With spin–orbit coupling a gap in r²SCAN is usually too narrow, so it needn't be nearer the real one than the gap without."], "caution": "The crystal's structure or ground state is in some doubt; see the notes after the results.", "structure": {"cell": {"a": 8.725}, "sites": [["Li", "8e", 0.1897, 0.1897, 0.1897], ["Al", "6c", 0.25, 0.5, 0], ["Ge", "6d", 0.25, 0, 0.5], ["O", "24i", 0.0926, 0.3602, 0.6404], ["I", "2a", 0, 0, 0]], "relaxed_in": "r²SCAN", "starting_structure": "a calculated one from the Materials Project"}, "values": {"largest_longitudinal_e_C_per_m2": 0.19, "largest_longitudinal_d_pC_per_N": 2.4, "largest_shear_d_pC_per_N": 4.2, "size_of_hydrostatic_d_pC_per_N": 0.0, "largest_longitudinal_g_mV_m_per_N": 49.6, "largest_thickness_coupling_k2_percent": 0.7, "largest_shear_thickness_coupling_k2_percent": 1.4, "largest_clamped_film_e31f_C_per_m2": 0.17, "largest_harvesting_figure_GPa": 0.58, "e_C_per_m2": {"e14": 0.17}, "d_pC_per_N": {"d14": 4.2}, "elastic_constants_GPa": {"C11": 83.6, "C12": 44.1, "C44": 40.1}}, "ground_state": {"method": "r²SCAN", "program": "dft", "energy_above_hull_meV_per_atom": 0, "magnetic_order": "none"}, "notes_on_the_results": {"notes": ["The longitudinal e is largest in size along [111], at +0.19 C/m². Of that, −0.22 comes from the electrons with the atoms held, and +0.41 from the atoms' shifts, to which the vibration at 822 cm⁻¹ (81% O and 13% Al, by kinetic energy) gives +0.38.", "A plate's most nearly longitudinal thickness vibration has a coupling k² of up to 0.7%, with the plate's normal along [111]. Along it, the static permittivity with the cell held is 5.4, and the stiffness against stretching is 111 GPa. A shear thickness vibration's k² is up to 1.4%, with the normal along [110]. Its motion is along (x, y, z) = (0.00, 0.00, 1.00), with an e of 0.17 C/m² in size and a stiffness at zero field of 40.1 GPa. The static permittivity along that normal is 5.4.", "In a film that its substrate holds in the plane, the transverse coefficient e₃₁,f, which is the charge on its faces for a stretch in the plane, is up to 0.17 C/m² in size, with the film's normal along [001]. With that normal, e₃₁,f is −0.17 C/m² for a stretch along (x, y, z) = (0.71, −0.71, 0.00), against +0.17 for one across that. Of the −0.17, +0.19 comes from the electrons with the atoms held, and −0.36 from the atoms' shifts, to which the vibration at 822 cm⁻¹ (81% O and 13% Al, by kinetic energy) gives −0.33. The harvesting figure e₃₁,f²/ε is up to 0.58 GPa, with the normal along [001], where the film's relative permittivity is 5.4.", "In size, the largest longitudinal d is 2.4 pC/N, along [111]. The largest voltage coefficient g of a plate with electrodes on its faces, which is d over the free crystal's permittivity, both along its normal, is 49.6 mV m/N, along [111]. The largest shear coefficient of any cut is 4.2 pC/N in size, with the field along [001], and the shear in the plane normal to the field. The crystal isn't polar, so an equal pressure on all sides gives no polarisation.", "The remaining notes are on the crystal's structure and ground state.", "The competing phase LiI in space group P6_3mc has its ions in tetrahedra, and isn't the usual form, which is rock salt.", "The ground state's band edges weren't searched for again with spin–orbit coupling, so its gap with that may be too wide."]}, "run_times": {"this_property": ["r²SCAN DFPT Γ-point phonons, permittivity and Born charges with their ground state (46 atoms, 3×3×3 k-mesh, further k-points of its own for the field's response): 2.1 min on 16 vCPUs (Intel Xeon).", "r²SCAN single point with Berry-phase polarisation (46 atoms, 3×3×3 k-mesh): 26 s on 4 vCPUs (Intel Xeon).", "r²SCAN single point with Berry-phase polarisation, 2 runs (46 atoms, 3×3×3 k-mesh): 21 to 40 s each on 16 vCPUs (Intel Xeon).", "Together these used 51 vCPU-minutes."]}}